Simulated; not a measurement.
{"material": "amorphous SiO₂/largely crystalline HfO₂ with an oxide layer of 50% B and 50% Sc", "family": "dipole layers between amorphous silica and largely crystalline hafnia", "design": {"dopant": "B", "codopant": "Sc", "share": 50}, "added_cations_1e14_per_cm2": {"B": 3.63, "Sc": 3.63}, "method": "Learned potentials made this structure. NEP89 quenched the two films, and PET-MAD relaxed them, and then, with every mass set to 25 u, melted the middle of the stack at 5000 K, held it at 3200 K for 4.5 ps, cooled it to 1400 K in 9 ps and then to 100 K, and relaxed it. r²SCAN at 500 eV (PAW, Γ point, dipole correction) then relaxed it for up to 12 steps, towards 0.12 eV/Å. Atoms tagged 0 stayed where the potentials put them, and those tagged 2 moved as one body. The undoped stacks' and crystalline oxides' values were calculated beforehand in the DFT code, with the same PAW files. A threshold shift is the vacuum step of a blank, which is the same stack with a layer of HfO₂, less this stack's.", "check_against_measurements": "This method missed its check: for six elements, differences between mean shifts were 0.32 V off, where 0.25 was allowed and predicting no change gives 0.44. That supports a large change's direction, and not its size. The other quantities are unchecked. No measured shift was compared for B. Measured with Sc alone, in other stacks: −0.05 V for a whole film of its oxide, with fixed charge taken out (Adachi et al., ECS Transactions 11(4), 157, 2007).", "limits": "There is no silicon channel, gate metal or fixed charge, and the layer was put at the interface by hand. The potentials have no explicit long-range electrostatics. PET-MAD's energies favour large dipoles more than r²SCAN's do, so it probably exaggerates differences between layers. The slab's free faces can set its gap. The melt's height is fixed by an assumed volume for each oxide, which the added thickness mostly repeats.", "note": "This is one small glass. Its step scatters from glass to glass by 0.6 to 1.2 V, depending on the layer, so only the mean of many is a prediction. A state's shares are as the DFT code divides it among the atoms, and another division would give other shares.", "zero_of_the_shifts": "The blank only adds HfO₂ to HfO₂, which should shift nothing, yet its vacuum step lies 0.26 ± 0.05 V from that of the stack with no layer, for an unknown cause. So the zero of these shifts is unsure by about that much, and those from the blank were mostly more negative than the measured ones. This layer's mean shift is negative from the blank and positive from the stack with no layer, so the calculation doesn't show which way it moves a threshold.", "threshold_shift_of_all_cells_V": {"mean": -0.208, "standard_error": 0.075, "cells": 126, "mean_from_the_stack_with_no_layer": 0.061}, "r2SCAN": {"vacuum_step_hafnia_less_silica_eV": 0.351, "slab_gap_eV": 1.07, "highest_filled_state_shares": {"O": 0.95, "Si": 0.0, "Hf": 0.04, "Sc": 0.0, "B": 0.0}, "lowest_empty_state_shares": {"O": 0.42, "Si": 0.58, "Hf": 0.0, "Sc": 0.0, "B": 0.0}, "threshold_shift_V": -1.812, "largest_force_left_eV_per_angstrom": 0.075, "dopants": {"B": {"effective_coordination_number": 2.92, "oxygen_bond_angstrom": 1.371, "share_of_its_oxygens_on_Si": 0.33, "share_of_its_oxygens_on_Hf": 0.67}, "Sc": {"effective_coordination_number": 4.86, "oxygen_bond_angstrom": 2.084, "share_of_its_oxygens_on_Si": 0.38, "share_of_its_oxygens_on_Hf": 0.75}}, "Si_O_Si_bridges": 41, "oxygens_on_one_Si": 13, "O_O_bonds": 0}, "structure_from_the_learned_potentials": {"cell_angstrom": [10.5, 10.5, 29.0], "elements": "O Si O O O O O O O O O O O Si Si Si O O Si Si O O O O Si Si O Si Si O Si O Si O O O O Si O Si Si O O O Si O O O O O Si O O O O O O O Si O Si O Si O O Si Si Si Si O O O Hf O O Hf Hf O O O O O O O O O O O O Hf O O O Hf O Hf O O O O O O Hf O Hf O O Hf Hf Hf O O Hf O O O Hf Hf O O O O Hf O Hf Hf O Hf O Hf O Hf O O Hf Hf O O O Hf O O O Hf Sc B O Sc O B O O B B O O Sc O O O O O O Sc", "tags": "01100111000100001100110111110001100100111000001010010110000111100011001111121122222111212221111211212221112211212222112211212122112221122211121211111111111111111111", "positions_angstrom": [[9.02, 7.674, 6.283], [9.842, 8.249, 11.548], [3.703, 6.116, 13.053], [6.569, 7.898, 8.893], [5.704, 0.952, 7.935], [5.6, 6.39, 17.142], [9.889, 7.381, 12.892], [2.7, 1.083, 10.465], [7.184, 9.766, 6.346], [5.627, 4.313, 5.717], [6.888, 3.154, 7.602], [1.356, 3.08, 11.231], [9.786, 10.264, 6.243], [10.114, 6.482, 6.621], [3.222, 9.884, 6.564], [6.782, 3.162, 5.974], [0.703, 8.174, 10.58], [2.692, 8.479, 13.502], [4.653, 4.762, 6.983], [9.652, 3.538, 6.258], [5.589, 5.546, 10.463], [0.066, 4.819, 12.716], [3.261, 10.345, 8.116], [5.893, 2.834, 9.95], [2.916, 5.542, 14.344], [1.889, 7.112, 10.161], [6.179, 4.109, 15.419], [3.708, 7.657, 12.499], [9.175, 4.836, 8.88], [6.327, 1.685, 5.483], [5.993, 0.391, 6.411], [7.321, 10.036, 10.551], [2.552, 2.463, 14.602], [0.166, 2.249, 6.116], [3.303, 5.57, 6.558], [9.786, 4.348, 10.27], [5.41, 5.811, 7.949], [2.508, 6.942, 6.976], [1.631, 6.612, 14.556], [5.532, 3.99, 11.09], [7.78, 8.784, 9.622], [2.224, 7.022, 8.568], [3.272, 8.268, 6.483], [9.987, 6.098, 8.213], [8.67, 9.215, 6.774], [1.891, 0.118, 5.942], [8.611, 7.757, 10.577], [4.352, 3.371, 7.82], [7.997, 1.439, 12.483], [10.084, 5.055, 5.811], [0.534, 0.724, 6.646], [1.542, 5.633, 10.667], [1.067, 7.062, 6.264], [2.837, 1.803, 13.099], [6.444, 3.836, 12.395], [8.748, 9.251, 8.395], [8.274, 3.358, 5.402], [9.363, 3.619, 7.841], [5.638, 2.512, 8.408], [3.959, 3.464, 11.359], [7.974, 10.408, 12.052], [3.856, 5.526, 15.627], [0.554, 4.491, 11.253], [4.597, 10.316, 5.843], [0.81, 0.624, 8.275], [6.348, 6.304, 9.149], [2.765, 2.419, 11.602], [5.214, 5.011, 16.347], [2.168, 0.381, 9.165], [7.698, 5.417, 9.144], [9.51, 9.8, 11.912], [3.193, 7.68, 10.956], [9.982, 5.913, 14.25], [2.315, 4.06, 14.224], [7.18, 8.904, 19.943], [1.982, 0.702, 23.165], [1.748, 10.267, 19.456], [10.096, 9.436, 17.637], [3.731, 7.1, 23.597], [3.731, 9.907, 23.538], [7.23, 9.909, 23.545], [7.233, 1.851, 23.596], [3.731, 4.658, 23.543], [9.307, 0.254, 15.041], [6.999, 6.036, 19.539], [5.388, 8.886, 17.8], [8.971, 4.705, 21.589], [1.166, 1.964, 15.251], [8.98, 7.426, 21.782], [8.98, 0.704, 23.168], [5.48, 9.953, 21.584], [5.903, 8.197, 14.726], [0.129, 3.58, 19.999], [3.369, 2.167, 18.17], [0.153, 6.094, 19.412], [1.982, 5.952, 23.17], [4.965, 3.922, 17.599], [3.769, 2.222, 15.67], [8.97, 9.953, 21.584], [10.32, 6.212, 16.41], [7.229, 4.66, 23.551], [5.48, 4.704, 21.588], [5.482, 0.703, 23.169], [7.138, 9.5, 13.154], [5.574, 4.728, 19.518], [3.958, 5.95, 19.61], [3.731, 1.848, 23.595], [0.232, 3.289, 22.07], [0.39, 0.233, 16.25], [1.892, 4.822, 19.367], [1.979, 4.7, 21.587], [3.558, 0.732, 19.64], [3.733, 8.538, 22.067], [1.982, 2.174, 21.778], [5.481, 7.425, 21.784], [1.979, 9.949, 21.582], [0.551, 7.558, 18.065], [8.798, 5.216, 19.544], [0.229, 9.908, 23.535], [0.232, 7.1, 23.595], [7.347, 3.508, 19.948], [8.274, 6.785, 15.407], [0.232, 8.537, 22.066], [10.438, 0.735, 19.712], [7.231, 3.294, 22.072], [8.962, 9.78, 19.429], [7.233, 7.102, 23.598], [3.732, 3.289, 22.069], [7.259, 1.506, 15.18], [5.574, 10.236, 19.372], [0.233, 1.849, 23.594], [8.98, 5.954, 23.173], [5.484, 2.176, 21.784], [4.003, 8.725, 19.97], [3.863, 7.533, 18.396], [5.482, 5.953, 23.174], [8.981, 2.177, 21.782], [0.23, 4.658, 23.541], [9.245, 4.088, 14.818], [6.774, 8.088, 16.483], [3.604, 3.425, 19.852], [1.981, 7.423, 21.78], [1.808, 3.599, 17.782], [7.231, 8.543, 22.07], [10.384, 3.465, 16.547], [9.019, 6.668, 16.545], [7.672, 0.775, 19.147], [7.709, 2.992, 13.698], [5.155, 8.37, 12.485], [1.824, 8.101, 14.501], [0.266, 8.638, 19.934], [5.249, 1.271, 17.898], [8.036, 0.363, 15.481], [6.077, 8.692, 13.469], [9.832, 1.744, 17.228], [1.214, 8.898, 15.361], [5.738, 2.245, 16.25], [2.209, 8.761, 18.134], [9.028, 4.102, 17.93], [7.492, 9.9, 16.292], [1.911, 0.838, 17.679], [8.595, 7.211, 17.717], [2.188, 6.335, 17.928], [9.145, 2.264, 19.115]]}, "structure_after_r2SCAN": {"cell_angstrom": [10.5, 10.5, 29.0], "elements": "O Si O O O O O O O O O O O Si Si Si O O Si Si O O O O Si Si O Si Si O Si O Si O O O O Si O Si Si O O O Si O O O O O Si O O O O O O O Si O Si O Si O O Si Si Si Si O O O Hf O O Hf Hf O O O O O O O O O O O O Hf O O O Hf O Hf O O O O O O Hf O Hf O O Hf Hf Hf O O Hf O O O Hf Hf O O O O Hf O Hf Hf O Hf O Hf O Hf O O Hf Hf O O O Hf O O O Hf Sc B O Sc O B O O B B O O Sc O O O O O O Sc", "tags": "01100111000100001100110111110001100100111000001010010110000111100011001111121122222111212221111211212221112211212222112211212122112221122211121211111111111111111111", "positions_angstrom": [[9.02, 7.674, 6.283], [9.864, 8.31, 11.46], [3.766, 6.068, 12.852], [6.569, 7.898, 8.893], [5.704, 0.952, 7.935], [5.734, 6.246, 16.892], [9.976, 7.412, 12.766], [2.736, 1.071, 10.43], [7.184, 9.766, 6.346], [5.627, 4.313, 5.717], [6.888, 3.154, 7.602], [1.392, 3.072, 11.086], [9.786, 10.264, 6.243], [10.114, 6.482, 6.621], [3.222, 9.884, 6.564], [6.782, 3.162, 5.974], [0.724, 8.233, 10.49], [2.85, 8.446, 13.387], [4.653, 4.762, 6.983], [9.652, 3.538, 6.258], [5.567, 5.582, 10.438], [0.19, 4.799, 12.654], [3.261, 10.345, 8.116], [5.9, 2.852, 9.936], [2.97, 5.499, 14.146], [1.9, 7.139, 10.139], [6.218, 3.977, 15.14], [3.825, 7.628, 12.357], [9.175, 4.836, 8.88], [6.327, 1.685, 5.483], [5.993, 0.391, 6.411], [7.302, 10.075, 10.471], [2.542, 2.413, 14.446], [0.166, 2.249, 6.116], [3.303, 5.57, 6.558], [9.797, 4.358, 10.259], [5.41, 5.811, 7.949], [2.508, 6.942, 6.976], [1.702, 6.576, 14.367], [5.525, 4.028, 11.052], [7.762, 8.796, 9.606], [2.224, 7.022, 8.568], [3.272, 8.268, 6.483], [9.987, 6.098, 8.213], [8.67, 9.215, 6.774], [1.891, 0.118, 5.942], [8.611, 7.776, 10.546], [4.352, 3.371, 7.82], [8.004, 1.511, 12.32], [10.084, 5.055, 5.811], [0.534, 0.724, 6.646], [1.566, 5.655, 10.614], [1.067, 7.062, 6.264], [2.878, 1.748, 12.967], [6.456, 3.914, 12.322], [8.748, 9.251, 8.395], [8.274, 3.358, 5.402], [9.363, 3.619, 7.841], [5.638, 2.512, 8.408], [3.955, 3.501, 11.287], [7.994, 10.476, 11.95], [3.945, 5.493, 15.403], [0.608, 4.486, 11.182], [4.597, 10.316, 5.843], [0.81, 0.624, 8.275], [6.348, 6.304, 9.149], [2.792, 2.427, 11.518], [5.297, 4.905, 16.087], [2.168, 0.381, 9.165], [7.698, 5.417, 9.144], [9.53, 9.863, 11.774], [3.227, 7.721, 10.852], [9.99, 5.919, 14.099], [2.384, 4.01, 14.044], [7.111, 8.745, 19.595], [1.927, 0.522, 22.836], [1.663, 10.151, 19.156], [10.093, 9.325, 17.334], [3.676, 6.921, 23.267], [3.676, 9.728, 23.208], [7.175, 9.73, 23.216], [7.178, 1.671, 23.266], [3.676, 4.478, 23.213], [9.275, 0.126, 14.748], [7.01, 5.907, 19.306], [5.288, 8.789, 17.467], [8.916, 4.525, 21.26], [1.121, 1.914, 14.993], [8.925, 7.246, 21.452], [8.926, 0.524, 22.838], [5.425, 9.773, 21.254], [5.908, 8.159, 14.511], [0.06, 3.431, 19.661], [3.317, 2.023, 17.88], [0.135, 5.96, 19.127], [1.927, 5.773, 22.84], [5.008, 3.799, 17.3], [3.735, 2.123, 15.511], [8.915, 9.774, 21.254], [10.288, 6.182, 16.182], [7.174, 4.48, 23.221], [5.425, 4.524, 21.259], [5.428, 0.523, 22.84], [7.167, 9.549, 13.036], [5.585, 4.62, 19.218], [3.935, 5.798, 19.266], [3.676, 1.669, 23.266], [0.177, 3.109, 21.74], [0.357, 0.13, 15.97], [1.865, 4.686, 19.054], [1.924, 4.52, 21.258], [3.496, 0.575, 19.332], [3.678, 8.358, 21.737], [1.927, 1.994, 21.448], [5.426, 7.246, 21.454], [1.924, 9.769, 21.253], [0.537, 7.452, 17.81], [8.801, 5.075, 19.259], [0.174, 9.728, 23.206], [0.177, 6.921, 23.266], [7.307, 3.352, 19.61], [8.255, 6.747, 15.156], [0.177, 8.358, 21.736], [10.354, 0.599, 19.402], [7.176, 3.114, 21.743], [8.887, 9.638, 19.106], [7.178, 6.922, 23.268], [3.677, 3.11, 21.74], [7.285, 1.448, 14.986], [5.518, 10.098, 19.088], [0.178, 1.669, 23.265], [8.925, 5.775, 22.843], [5.429, 1.996, 21.454], [3.973, 8.555, 19.66], [3.818, 7.405, 18.095], [5.427, 5.774, 22.844], [8.926, 1.998, 21.452], [0.175, 4.479, 23.211], [9.234, 4.077, 14.606], [6.76, 8.038, 16.282], [3.544, 3.278, 19.522], [1.926, 7.243, 21.45], [1.766, 3.487, 17.457], [7.176, 8.363, 21.74], [10.367, 3.346, 16.302], [8.977, 6.636, 16.311], [7.596, 0.628, 18.859], [7.693, 3.026, 13.625], [5.275, 8.323, 12.255], [1.898, 8.048, 14.297], [0.207, 8.51, 19.622], [5.215, 1.151, 17.645], [8.035, 0.282, 15.252], [6.138, 8.682, 13.284], [9.757, 1.622, 16.925], [1.21, 8.853, 15.079], [5.73, 2.114, 16.044], [2.183, 8.649, 17.848], [8.979, 3.996, 17.617], [7.487, 9.845, 16.097], [1.836, 0.729, 17.391], [8.549, 7.166, 17.477], [2.147, 6.214, 17.628], [9.06, 2.127, 18.815]]}, "run_times": ["melt and quench of 2 cells with the learned potential PET-MAD, 64 runs (164 atoms): 2,344 to 6,112 s each on 4 vCPUs (AMD EPYC, Intel Xeon).", "r²SCAN relaxation, 128 runs (164 atoms): 100 to 1,274 s each on 16 vCPUs (AMD EPYC, Intel Xeon).", "HSE06 single point, 4 runs (164 atoms): 484 to 896 s each on 16 vCPUs (AMD EPYC, Intel Xeon)."]}